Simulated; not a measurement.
{"formula": "Sr2Au3In4Sn", "space_group": "P-4m2", "property": "optical response and colour of a metal", "method": {"name": "r²SCAN", "program": "dft", "known_error": "In our tests on 21 metals, its reflectance near 633 nm missed the measured one by 4 percentage points in the median, but by 19 to 28 in copper, TiN and AuAl₂, and in an earlier test by 38 in VN."}, "notes": ["The spectrum is that of independent particles, without local fields or spin–orbit coupling. The free electrons' damping isn't calculated, but taken as 0.1 eV. The transitions between bands are smeared by 0.1 eV, and their lifetimes, which would smooth peaks and dips, are left out.", "A reflectance is a flat surface's at normal incidence, and the colour is that of its mirror reflection in daylight. They and ε are means over polarisations. The film is free-standing and has that mean ε, and the sunlight is AM1.5G. The sphere is far smaller than the wavelength, and a value for a range is a mean over photon energy. The dip is the lowest clear local minimum from 390 to 750 nm, and its place is only rough.", "r²SCAN puts the filled d bands of Au too high, so any transitions from them begin too low, in a true metal by some tenths of an eV.", "The lowest plasmon is taken as the first energy at which ε₁ rises through zero with an ε₂ under 2, or under 5 if that zero is sharp. The strongest peak of energy loss can lie far higher. Over 8 eV ε₁ often grazes zero, so the plasmon can be many eV wide, and another zero could have counted. Its energy hasn't been tested against measurement."], "values": {"unscreened_plasma_energy_of_free_electrons_eV": 4.9, "least_unscreened_plasma_energy_over_polarisations_eV": 3.91, "polarisation_of_plasmon_and_onset": "across c", "lowest_plasmon_eV": 11.12, "interband_onset_eV": null, "reflectance_percent": {"450 nm": 53, "550 nm": 56, "633 nm": 62, "650 nm": 63}, "permittivity_at_633_nm": {"ε1": -9.1, "ε2": 16}, "dip_in_reflectance": {"wavelength_nm": 500, "reflectance_percent": 53}, "interband_ε2": {"0.5 eV": 71, "0.75 eV": 52, "1 eV": 28, "1.25 eV": 18, "1.5 eV": 21, "2 eV": 14, "3 eV": 12, "5 eV": 5.1}, "plasmonic_quality_−ε1/ε2_at_633_nm": 0.58, "colour_CIELAB": {"L*": 80, "a*": 4, "b*": 3, "C*": 5}, "sunlight_absorbed_by_an_opaque_piece_percent": 35, "daylight_through_a_10_nm_film_percent": 31, "width_of_hyperbolic_range_eV": 0.0, "absorption_of_a_small_sphere_in_water_um2_per_um3": {"400 to 700 nm": 19, "700 to 1350 nm": 5.7}, "mean_interband_ε2_from_800_to_2500_nm": 36}, "structure": {"cell": {"a": 4.641, "c": 11.938}, "sites": [["Sr", "2g", 0, 0.5, 0.2553], ["Au", "1a", 0, 0, 0], ["Au", "2g", 0, 0.5, 0.6322], ["In", "1c", 0.5, 0.5, 0.5], ["In", "1d", 0, 0, 0.5], ["In", "2g", 0, 0.5, 0.8573], ["Sn", "1b", 0.5, 0.5, 0]], "relaxed_in": "r²SCAN", "starting_structure": "a calculated one from the Alexandria database"}, "ground_state": {"method": "r²SCAN", "program": "dft", "energy_above_hull_meV_per_atom": 36, "magnetic_order": "none"}, "notes_on_the_results": {"notes": ["The free electrons' plasma energy is 4.90 eV (5.3 across c and 3.9 along c). The plasmon is given for light polarised across c, where the crystal conducts best. With the transitions between bands, the lowest plasmon lies at 11.12 eV, where that polarisation's ε₁ rises through zero and ε₂, with the free electrons' part, is 0.83.", "For light polarised across c, the ε₂ of the transitions between bands is already over 1 at 0.3 eV, the lowest energy that is looked at, so no onset is given. A clear window, in which it stays under 1 just above the plasmon, is looked for only where the plasmon lies under 5 eV.", "At 633 nm, by axis, ε is −13 + 17i across c and −0.98 + 13i along c. Depending on the polarisation, it reflects 69% across c and 48% along c, a contrast of 21 points.", "The absorption of a small sphere of it in water has no strong, clear peak between 0.5 and 5 eV, but rises to 98 μm² per μm³ by 5 eV. The sphere's plasmon needs ε₁ near −3.5 and a small ε₂.", "From 2.24 eV to 2.52 eV, ε₁ is negative for one polarisation and positive for another. But to count as hyperbolic it has to be larger in size than ε₂ in both, and no such range is 0.05 eV wide. Within that stretch it comes nearest at 2.40 eV, where ε is −5.3 + 12i across c and 0.85 + 14i along c."]}, "run_times": {"this_property": ["r²SCAN single point with independent-particle optics (10 atoms, 256 k-points, 128-point k-mesh for the optics, 155 bands, k·p interpolation between the k-points): 2.1 min on 4 vCPUs (AMD EPYC)."]}}